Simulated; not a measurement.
{"formula": "Rb3CuCl5", "space_group": "Ibam", "property": "magnetic ground state among collinear orders", "method": {"name": "r²SCAN+rVV10", "program": "dft", "known_error": "On insulators without a U in our tests, it told rightly whether a magnet has a net moment or is an antiferromagnet in 124 of 135, missed measured ordered moments by 0.4 μB on average, and gave an order to 9 of 22 that really have none. Its competing phases and elements may have used any of our builds. Put on one zero, their energies agreed within 0.13 meV per atom in nine of ten, but about one magnetic run in fifty ended in another state."}, "notes": ["The moments are spins alone, and a site's is that within a sphere whose radius is about 0.4 of its atom's shortest bond.", "A label such as Cl2 counts that element's sites, in the structure's order.", "Without a U, the gap in r²SCAN+rVV10 of a compound with moments on an open d shell can be several times too narrow."], "caution": "Some of these results are doubtful; see the notes after them.", "values": {"magnetic_order": "ferromagnetic", "kind_of_order_is_decided_in_this_method": false, "net_moment_μB_per_formula_unit": 1.0, "magnetisation_T": 0.044, "site_moments_μB": {"Cu": 0.6, "Cl2": 0.07}, "list_of_orders_from_another_structure_or_filling": [{"order": "parallel spins", "energy_meV_per_magnetic_atom": 0}, {"order": "spins opposed in none of the Cu–Cu pairs at 6.09 Å and all at 7.14 Å", "energy_meV_per_magnetic_atom": 0.1}, {"order": "spins opposed in half of the Cu–Cu pairs at 6.09 Å and none at 7.14 Å", "energy_meV_per_magnetic_atom": 0.1}, {"order": "spins opposed in all of the Cu–Cu pairs at 6.09 Å and all at 7.14 Å", "energy_meV_per_magnetic_atom": 0.1}]}, "structure": {"cell": {"a": 8.484, "b": 8.733, "c": 14.273}, "sites": [["Rb", "4a", 0, 0, 0.25], ["Rb", "8j", 0.1649, 0.3407, 0], ["Cu", "4b", 0.5, 0, 0.25], ["Cl", "4c", 0, 0, 0], ["Cl", "16k", 0.1254, 0.3432, 0.3484]], "relaxed_in": "r²SCAN+rVV10", "starting_structure": "a calculated one from the Alexandria database"}, "ground_state": {"method": "r²SCAN+rVV10", "program": "dft", "energy_above_hull_meV_per_atom": 23}, "notes_on_the_results": {"notes": ["By their coarse meshes of k-points, the list's energies can be several meV off.", "The runs in the list of orders had another structure, spin state or filling of the orbitals than the ground state, so their energies don't measure the coupling of its spins.", "The lowest orders that were compared lie within 1 meV per magnetic atom of each other, so in this method the crystal would order only below about 10 K, if at all, unless other pairs of spins couple more strongly.", "The crystal's relaxation began in space group I4/mcm with 18 atoms in the primitive cell, and didn't keep that symmetry.", "The magnetic order is undecided, since the lowest states are too close to rank with confidence. One of them has opposed spins and no net moment, and the values are for another.", "This is the lowest state found from 15 collinear starts. The list's distances and energies, per Cu, are from rougher runs with fewer k-points, on one structure close to the final one. With the two compared states relaxed and with the full k-points, the best other state (spins opposed in all of the pairs at 6.09 Å and all at 7.14 Å) lies 0.1 meV per Cu higher. The gap depends on the order: in r²SCAN+rVV10 and on the same k-points, another state, with opposed spins and no net moment, has a gap that is 0.06 eV wider. The list leaves out further states, from +0.3 up.", "The starting structure's symmetry leaves electrons in a partly filled degenerate level, so strains that split it were tried too, and led to this state.", "Parallel spins gain 190 meV per Cu on leaving the crystal's symmetry, under which the electrons share a degenerate level's orbitals equally. That comes from filling some of those orbitals rather than others, together with the distortion, and mostly from the filling if the atoms hardly move."]}}